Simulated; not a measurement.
{"formula": "SiC", "space_group": "F-43m", "property": "a dopant's or impurity's charge states, levels and formation energy", "of": {"defect": "Er on C's site"}, "series": ["Guests on C's site in SiC (F-43m)", "Er on C's site in different crystals"], "results": {"r²SCAN": {"method": {"name": "r²SCAN supercell at one k-point, searched from several starting structures in PBEsol, corrected for its size, and set against HSE06's band edges, with the energies of the states that are stable or nearly so from a larger supercell of 144 atoms, with the 4f electrons of Er held in the core, as many as Er³⁺ has", "program": "VASP 6.6.1 for the supercells and the alignment of the band edges, and our DFT code for the host's permittivities, gap in HSE06 and competing phases, with our own scripts for the search, the relaxations and the size correction", "known_error": "As it's run here, 23 levels of single acceptors were 0.20 eV from measured ones on average, or 48% of their mean depth, and mostly too deep. It gave no value for 1 more, which may be the harder ones. The tests of the method as it's run here weren't blind: the calculation, and our rules for which values count, were refined after results on those cases had been seen, though nothing was fitted to them. With earlier builds and no larger supercell, a blind test missed our pass mark on 15 acceptors, whose depths were 0.20 eV from measured ones on average (75% of the mean depth), and mostly too large. Any level at which the 4f shell of Er gains or loses an electron is missing, and so is any charge that needs one. Formation energies were checked only for 8 interstitial 3d metals in Si, and were 0.43 eV (16%) from measured ones on average, and mostly too low.", "formation_energies": "They are VASP's, all raised by 0.04 eV, which is our DFT code's difference from it on single points at a charge of +2, each with its own elements. That is because VASP's PAW files here are lighter."}, "values": {"host_band_gap_in_HSE06_eV": 2.23, "stable_charges": [4, 3, 2, 1, 0], "transition_levels": [{"charges": "+4/+3", "above_valence_band_eV": 0.36, "below_conduction_band_eV": 1.86}, {"charges": "+3/+2", "above_valence_band_eV": 1.09, "below_conduction_band_eV": 1.14}, {"charges": "+2/+1", "above_valence_band_eV": 1.77, "below_conduction_band_eV": 0.45}, {"charges": "+1/0", "above_valence_band_eV": 1.89, "below_conduction_band_eV": 0.34}], "formation_energy_with_fermi_level_at_valence_band_top_eV": {"+4": 5.11, "+3": 5.48, "+2": 6.56, "+1": 8.33, "0": 10.22, "-1": 13.04}, "formation_energy_with_fermi_level_in_mid_gap_eV": 8.79, "growth_for_these_energies": {"chemical_potentials_from_elements_at_0_K_eV": {"Er": 0.0, "C": 0.0}}, "unpaired_electrons_outside_4f_shells": {"+4": 1, "+3": 0, "+2": 1, "+1": null, "0": 1}}, "bader_charges": {"method": "Bader's partition of r²SCAN's density in our DFT code, on VASP's structures and spins, in units of e. They are usually much smaller than formal charges.", "by_the_cell's_charge": {"+4": {"guest": 1.59, "atom_that_it_replaces": -2.89, "nearest_neighbours": [{"element": "Si", "count": 6, "mean_charge": 2.53, "in_the_perfect_crystal": 2.89}, {"element": "C", "count": 4, "mean_charge": -2.86, "in_the_perfect_crystal": -2.89}]}, "+3": {"guest": 1.51, "atom_that_it_replaces": -2.89, "nearest_neighbours": [{"element": "Si", "count": 6, "mean_charge": 2.46, "in_the_perfect_crystal": 2.89}, {"element": "C", "count": 4, "mean_charge": -2.88, "in_the_perfect_crystal": -2.89}]}, "+2": {"guest": 1.43, "atom_that_it_replaces": -2.89, "nearest_neighbours": [{"element": "Si", "count": 6, "mean_charge": 2.39, "in_the_perfect_crystal": 2.89}, {"element": "C", "count": 4, "mean_charge": -2.89, "in_the_perfect_crystal": -2.89}]}, "+1": {"guest": 1.34, "atom_that_it_replaces": -2.89, "nearest_neighbours": [{"element": "Si", "count": 5, "mean_charge": 2.21, "in_the_perfect_crystal": 2.89}, {"element": "C", "count": 5, "mean_charge": -2.89, "in_the_perfect_crystal": -2.89}]}, "0": {"guest": 1.29, "atom_that_it_replaces": -2.89, "nearest_neighbours": [{"element": "Si", "count": 5, "mean_charge": 2.12, "in_the_perfect_crystal": 2.89}, {"element": "C", "count": 5, "mean_charge": -2.91, "in_the_perfect_crystal": -2.89}]}}}, "second_code": {"method": "Our DFT code repeated the stable states in r²SCAN as single points on VASP's structures and spins, with its own PAW files and its own energies of the elements. It then searched each for a lower electronic state, with the spin free and the atoms held. The structures, the band edges, any change in a larger supercell and any hydrogen-like estimate are taken from the first calculation, so those aren't checked.", "levels_above_valence_band": {"(+4/+3)": {"VASP_eV": 0.36, "dft_eV": 0.39, "difference_as_percent_of_the_gap": 1.3}, "(+3/+2)": {"VASP_eV": 1.09, "dft_eV": 1.1, "difference_as_percent_of_the_gap": 0.7}, "(+2/+1)": {"VASP_eV": 1.77, "dft_eV": 1.76, "difference_as_percent_of_the_gap": -0.4}, "(+1/0)": {"VASP_eV": 1.89, "dft_eV": 1.89, "difference_as_percent_of_the_gap": 0.1}}, "formation_energy_from_the_elements_in_mid_gap": {"VASP_eV": 8.75, "dft_eV": 8.79, "difference_as_percent": 0.5}, "search_by_charge": {"+4": "It found no state more than 0.05 eV lower.", "+3": "It found no state more than 0.05 eV lower.", "+2": "It found no state more than 0.05 eV lower.", "+1": "It found no state more than 0.05 eV lower.", "0": "It found no state more than 0.05 eV lower."}}, "g0w0": {"method": "Our DFT code ran G₀W₀ from r²SCAN, without spin–orbit coupling, on the host's own cell, with a k-mesh of 6×6×6, and on the defect's closed shells, with the supercell's 72 sites and one k-point. A closed shell's quasiparticle gives the level with the atoms held, and our own code corrects that for the cell's size, taking its charge as a point. VASP's energy of the relaxation that follows is added where an electron leaves, and subtracted where one arrives. A level that takes several electrons at once is the mean of its steps. These levels weren't converged in the cell's size or checked against measurements, and a d or f level can depend strongly on the functional from which G₀W₀ starts.", "host's_gap_eV": 2.59, "levels": {"(+4/+3)": {"r²SCAN's_level_as_percent_of_HSE06's_gap": 16, "G₀W₀'s_level_above_its_valence_band_eV": 0.25, "as_percent_of_its_gap": 10, "steps": [{"from_charge": 3, "to_charge": 4, "G₀W₀'s_level_with_the_atoms_held_eV": -0.25, "r²SCAN's_relaxation_energy_eV": 0.28, "change_in_a_larger_supercell_eV": 0.22}]}, "(+3/+2)": {"r²SCAN's_level_as_percent_of_HSE06's_gap": 49, "G₀W₀'s_level_above_its_valence_band_eV": 1.11, "as_percent_of_its_gap": 43, "steps": [{"from_charge": 3, "to_charge": 2, "G₀W₀'s_level_with_the_atoms_held_eV": 1.49, "r²SCAN's_relaxation_energy_eV": 0.4, "change_in_a_larger_supercell_eV": 0.02}]}, "(+2/+1)": {"r²SCAN's_level_as_percent_of_HSE06's_gap": 80, "doubt": "Our DFT code warned of this quasiparticle, or it mixes several of r²SCAN's orbitals.", "G₀W₀'s_level_above_its_valence_band_eV": 1.9, "as_percent_of_its_gap": 74, "steps": [{"from_charge": 1, "to_charge": 2, "G₀W₀'s_level_with_the_atoms_held_eV": 1.58, "r²SCAN's_relaxation_energy_eV": 0.36, "change_in_a_larger_supercell_eV": -0.04}]}}}}, "HSE06": {"method": {"name": "HSE06 supercell at one k-point, with the atoms relaxed from where r²SCAN left them after a search in PBEsol, and corrected for its size, with r²SCAN's changes of energy in a larger supercell of 144 atoms, with the 4f electrons of Er held in the core, as many as Er³⁺ has", "program": "Our DFT code, after the semilocal runs in VASP 6.6.1, with our own scripts for the search, the relaxations and the size correction", "known_error": "As it's run here, 22 levels of single acceptors were 0.12 eV from measured ones on average, or 29% of their mean depth. It gave no value for 2 more, which may be the harder ones. The tests of the method as it's run here weren't blind: the calculation, and our rules for which values count, were refined after results on those cases had been seen, though nothing was fitted to them. Any level at which the 4f shell of Er gains or loses an electron is missing, and so is any charge that needs one."}, "values": {"host_band_gap_eV": 2.23, "stable_charges": [4, 3, 2, 1, 0], "transition_levels": [{"charges": "+4/+3", "above_valence_band_eV": 0.27, "below_conduction_band_eV": 1.96}, {"charges": "+3/+2", "above_valence_band_eV": 1.08, "below_conduction_band_eV": 1.15}, {"charges": "+2/+1", "above_valence_band_eV": 1.64, "below_conduction_band_eV": 0.58}, {"charges": "+1/0", "above_valence_band_eV": 1.82, "below_conduction_band_eV": 0.41, "doubt": "One of its states may have a widely spread carrier, so it is less sure"}]}}, "DD-RSH-CAM": {"method": {"name": "DD-RSH-CAM supercell at one k-point, with the atoms relaxed from where r²SCAN left them after a search in PBEsol, and corrected for its size, with r²SCAN's changes of energy in a larger supercell of 144 atoms, with the 4f electrons of Er held in the core, as many as Er³⁺ has", "program": "Our DFT code, after the semilocal runs in VASP 6.6.1, with our own scripts for the search, the relaxations and the size correction", "known_error": "As it's run here, 20 levels of single acceptors were 0.53 eV from measured ones on average, or 122% of their mean depth, and mostly too deep. We count that as a miss. It gave no value for 4 more, which may be the harder ones. The tests of the method as it's run here weren't blind: the calculation, and our rules for which values count, were refined after results on those cases had been seen, though nothing was fitted to them. Any level at which the 4f shell of Er gains or loses an electron is missing, and so is any charge that needs one."}, "values": {"stable_charges": null, "transition_levels": null}}}, "agreement": "The functionals r²SCAN and HSE06 agree that this defect can turn positive (a donor level), and that it is stable at a charge of +4, +3, +2, +1 and 0. A level counts here however deep it is, and needn't dope the crystal. The defect has no settled list of charges in DD-RSH-CAM. Of the levels that can be compared, (+2/+1) differs most: r²SCAN and HSE06 put it 79% and 74% of the way up their gaps, and differ by 5% of the gap. Levels that aren't settled in DD-RSH-CAM are left out of this comparison, and may differ more. These results aren't independent: the hybrids start from r²SCAN's structures and spins, or from each other's, and try no other charge, and r²SCAN takes HSE06's band edges.", "formation_energy_from_the_elements_in_mid_gap": {"about": "The guest comes from its element at 0 K, and any atom that it replaces returns to its own, so no compound limits their chemical potentials. The Fermi level is in the middle of HSE06's gap, and each method has its own lowest charge there. The elements have r²SCAN's structures and magnetic orders in each method, but for weak moments and moves worth under 0.05 eV, and any change that r²SCAN found in a larger supercell is added in each. Unless it's noted otherwise, the r²SCAN and rev-vdW-DF2 values are VASP's, shifted by our DFT code's difference from it on single points in r²SCAN. The HSE06 value comes from the same code and supercells as its levels, with no dispersion forces. The rev-vdW-DF2 value comes from single points in VASP on r²SCAN's structures and spins, at each charge within 0.5 eV of the lowest in r²SCAN. HSE06's and rev-vdW-DF2's formation energies haven't been checked against measurements. The 4f electrons of Er are held in the core, in the metal too, which may move all these values alike by some tenths of an eV.", "r²SCAN": {"program": "VASP, shifted towards our DFT code", "charge": 2, "energy_eV": 8.79}, "HSE06": {"program": "our DFT code", "charge": 2, "energy_eV": 9.04, "by_charge_with_fermi_level_at_valence_band_top_eV": {"+4": 5.47, "+3": 5.74, "+2": 6.82, "+1": 8.46, "0": 10.28}}, "rev-vdW-DF2": {"program": "VASP, shifted towards our DFT code", "charge": 2, "energy_eV": 8.57}, "agreement": {"on_the_sign": "they agree", "spread_eV": 0.47, "spread_as_percent_of_the_mean_size": 5}}, "explaining_quantities": {"about": "These are for the first supercell, and the charges that came out stable, except those whose energy is only an estimate. Each functional relaxes from the last one's structure, and stops once it's predicted to gain under 8 meV more (16 in r²SCAN, after its first step), so distances may be a few hundredths of an Å off its own minimum, or still the last one's. One k-point can split bonds that should be equal, by as much as 6% for a soft centre in a narrow gap, and so a splitting of that size doesn't show a real distortion. A guest's move off its site may be false too. Orbitals are Kohn–Sham ones at the supercell's one k-point, which misses the band edges, and count from that functional's own valence-band top with no correction for the cell's charge, so they aren't transition levels. The nearest atoms needn't all be bonded.", "host_band_edges_on_r²SCAN's_structure_with_the_mean_potentials_aligned": {"r²SCAN": {"valence_band_top_eV": 0.0, "conduction_band_bottom_eV": 1.72}, "HSE06": {"valence_band_top_eV": -0.49, "conduction_band_bottom_eV": 1.74}}, "host_static_permittivity_in_r²SCAN_principal_values": [9.9, 9.9, 9.9], "r²SCAN": {"moments_and_shares": "within VASP's atomic spheres", "nearest_atoms_of_the_replaced_atom_Å": {"Si": [1.89, 1.89, 1.89, 1.89]}, "by_charge": {"+4": {"nearest_atoms_Å": {"Si": [2.46, 2.5, 2.78, 2.79, 2.82, 2.82], "C": [2.48, 2.49, 2.49, 2.5]}, "guest_off_its_site_Å": 1.02, "largest_move_of_a_host_atom_Å": 1.01, "the_cell's_moment_μB": 1, "moment_on_the_guest_μB": 0.14, "highest_filled_orbital": {"eV": 0.31, "percent_on_the_guest": 22}, "lowest_empty_orbital": {"eV": 0.86, "percent_on_the_guest": 26}}, "+3": {"nearest_atoms_Å": {"Si": [2.46, 2.47, 2.79, 2.79, 2.81, 2.81], "C": [2.49, 2.49, 2.49, 2.5]}, "guest_off_its_site_Å": 1.03, "largest_move_of_a_host_atom_Å": 0.99, "the_cell's_moment_μB": 0, "highest_filled_orbital": {"eV": 0.56, "percent_on_the_guest": 23}, "lowest_empty_orbital": {"eV": 1.73, "percent_on_the_guest": 41}}, "+2": {"nearest_atoms_Å": {"Si": [2.46, 2.47, 2.69, 2.72, 2.82, 2.86], "C": [2.49, 2.5, 2.54, 2.54]}, "guest_off_its_site_Å": 0.97, "largest_move_of_a_host_atom_Å": 0.98, "the_cell's_moment_μB": 1, "moment_on_the_guest_μB": 0.34, "highest_filled_orbital": {"eV": 1.26, "percent_on_the_guest": 43}, "lowest_empty_orbital": {"eV": 2.03, "percent_on_the_guest": 19}}, "+1": {"is_settled": false, "nearest_atoms_Å": {"C": [2.43, 2.43, 2.73, 2.75, 2.88], "Si": [2.48, 2.49, 2.56, 2.71, 2.77]}, "guest_off_its_site_Å": 0.93, "largest_move_of_a_host_atom_Å": 0.97, "the_cell's_moment_μB": 0, "highest_filled_orbital": {"eV": 1.59, "percent_on_the_guest": 47}, "lowest_empty_orbital": {"eV": 2.0, "percent_on_the_guest": 24}}, "0": {"nearest_atoms_Å": {"C": [2.43, 2.44, 2.74, 2.75, 2.89], "Si": [2.48, 2.48, 2.53, 2.69, 2.78]}, "guest_off_its_site_Å": 0.92, "largest_move_of_a_host_atom_Å": 0.95, "the_cell's_moment_μB": 1, "moment_on_the_guest_μB": 0.12, "highest_filled_orbital": {"eV": 1.85, "percent_on_the_guest": 23}, "lowest_empty_orbital": {"eV": 2.28, "percent_on_the_guest": 29}}}}, "HSE06": {"moments_and_shares": "Hirshfeld's and Voronoi's, in our DFT code", "nearest_atoms_of_the_replaced_atom_Å": {"Si": [1.89, 1.89, 1.89, 1.89]}, "by_charge": {"+4": {"nearest_atoms_Å": {"Si": [2.46, 2.49, 2.79, 2.79, 2.82, 2.83], "C": [2.49, 2.5, 2.5, 2.5]}, "guest_off_its_site_Å": 1.01, "largest_move_of_a_host_atom_Å": 1.01, "the_cell's_moment_μB": 1, "moment_on_the_guest_μB": 0.12, "highest_filled_orbital": {"eV": 0.63, "percent_on_the_guest": 9}, "lowest_empty_orbital": {"eV": 1.43, "percent_on_the_guest": 9}}, "+3": {"nearest_atoms_Å": {"Si": [2.46, 2.46, 2.79, 2.79, 2.81, 2.81], "C": [2.5, 2.5, 2.5, 2.5]}, "guest_off_its_site_Å": 1.02, "largest_move_of_a_host_atom_Å": 0.99, "the_cell's_moment_μB": 0, "highest_filled_orbital": {"eV": 0.88, "percent_on_the_guest": 9}, "lowest_empty_orbital": {"eV": 2.42, "percent_on_the_guest": 18}}, "+2": {"nearest_atoms_Å": {"Si": [2.45, 2.47, 2.69, 2.72, 2.82, 2.86], "C": [2.49, 2.5, 2.54, 2.55]}, "guest_off_its_site_Å": 0.97, "largest_move_of_a_host_atom_Å": 0.97, "the_cell's_moment_μB": 1, "moment_on_the_guest_μB": 0.25, "highest_filled_orbital": {"eV": 1.42, "percent_on_the_guest": 19}, "lowest_empty_orbital": {"eV": 2.69, "percent_on_the_guest": 10}}, "+1": {"nearest_atoms_Å": {"C": [2.44, 2.44, 2.74, 2.75, 2.88], "Si": [2.48, 2.49, 2.54, 2.69, 2.78]}, "guest_off_its_site_Å": 0.92, "largest_move_of_a_host_atom_Å": 0.96, "the_cell's_moment_μB": 0, "highest_filled_orbital": {"eV": 1.67, "percent_on_the_guest": 21}, "lowest_empty_orbital": {"eV": 2.59, "percent_on_the_guest": 7}}, "0": {"nearest_atoms_Å": {"C": [2.44, 2.45, 2.76, 2.76, 2.89], "Si": [2.48, 2.49, 2.53, 2.7, 2.79]}, "guest_off_its_site_Å": 0.9, "largest_move_of_a_host_atom_Å": 0.95, "the_cell's_moment_μB": 1, "moment_on_the_guest_μB": 0.07, "highest_filled_orbital": {"eV": 2.04, "percent_on_the_guest": 6}, "lowest_empty_orbital": {"eV": 2.82, "percent_on_the_guest": 8}}}}, "DD-RSH-CAM": {"moments_and_shares": "Hirshfeld's and Voronoi's, in our DFT code", "nearest_atoms_of_the_replaced_atom_Å": {"Si": [1.89, 1.89, 1.89, 1.89]}, "by_charge": {"+4": {"is_settled": false, "nearest_atoms_Å": {"Si": [2.47, 2.5, 2.79, 2.79, 2.83, 2.83], "C": [2.49, 2.5, 2.5, 2.51]}, "guest_off_its_site_Å": 1.0, "largest_move_of_a_host_atom_Å": 1.01, "the_cell's_moment_μB": 1, "moment_on_the_guest_μB": 0.11, "highest_filled_orbital": {"eV": 0.62, "percent_on_the_guest": 9}, "lowest_empty_orbital": {"eV": 1.69, "percent_on_the_guest": 9}}, "+3": {"is_settled": false, "nearest_atoms_Å": {"Si": [2.47, 2.47, 2.79, 2.79, 2.82, 2.82], "C": [2.5, 2.5, 2.5, 2.5]}, "guest_off_its_site_Å": 1.01, "largest_move_of_a_host_atom_Å": 1.0, "the_cell's_moment_μB": 0, "highest_filled_orbital": {"eV": 0.85, "percent_on_the_guest": 9}, "lowest_empty_orbital": {"eV": 2.69, "percent_on_the_guest": 18}}, "+2": {"is_settled": false, "nearest_atoms_Å": {"Si": [2.46, 2.48, 2.69, 2.73, 2.82, 2.86], "C": [2.5, 2.5, 2.55, 2.55]}, "guest_off_its_site_Å": 0.97, "largest_move_of_a_host_atom_Å": 0.98, "the_cell's_moment_μB": 1, "moment_on_the_guest_μB": 0.25, "highest_filled_orbital": {"eV": 1.43, "percent_on_the_guest": 19}, "lowest_empty_orbital": {"eV": 2.96, "percent_on_the_guest": 13}}, "+1": {"is_settled": false, "nearest_atoms_Å": {"C": [2.44, 2.44, 2.74, 2.75, 2.87], "Si": [2.49, 2.49, 2.54, 2.69, 2.78]}, "guest_off_its_site_Å": 0.91, "largest_move_of_a_host_atom_Å": 0.97, "the_cell's_moment_μB": 0, "highest_filled_orbital": {"eV": 1.67, "percent_on_the_guest": 21}, "lowest_empty_orbital": {"eV": 2.88, "percent_on_the_guest": 7}}, "0": {"is_settled": false, "nearest_atoms_Å": {"C": [2.44, 2.45, 2.76, 2.76, 2.88], "Si": [2.49, 2.49, 2.53, 2.69, 2.8]}, "guest_off_its_site_Å": 0.9, "largest_move_of_a_host_atom_Å": 0.95, "the_cell's_moment_μB": 1, "moment_on_the_guest_μB": 0.07, "highest_filled_orbital": {"eV": 2.05, "percent_on_the_guest": 6}, "lowest_empty_orbital": {"eV": 3.1, "percent_on_the_guest": 8}}}}}, "structure": {"host": {"relaxed_in": "r²SCAN", "relaxed_by": "our DFT code", "cell": {"a": 4.357}, "sites": [["Si", "4a", 0, 0, 0], ["C", "4c", 0.25, 0.25, 0.25]], "starting_structure": "a measured one from the Crystallography Open Database"}, "defect_in_r²SCAN": {"supercell_vectors_Å": [[0.0, -4.357, 8.713], [8.713, 0.0, 4.357], [-4.357, 8.713, 0.0]], "the_16_nearest_atoms_from_the_guest_by_charge_Å": {"+4": [["Si", 0.56, -1.68, 1.7], ["C", 1.2, 0.0, 2.17], ["C", 1.2, -2.18, 0.02], ["C", 1.2, 2.19, -0.04], ["Si", 0.57, 1.71, -1.73], ["C", 1.2, 0.01, -2.19], ["Si", -2.31, 1.11, 1.09], ["Si", -2.31, -1.1, -1.11], ["Si", 2.36, 1.11, 1.08], ["Si", 2.35, -1.1, -1.1], ["C", -1.0, 2.12, 2.08], ["C", -1.02, -2.1, -2.09], ["C", -1.06, -2.23, 2.24], ["C", -1.06, 2.25, -2.26], ["C", 3.37, 0.01, -0.02], ["Si", 0.07, 1.1, 3.25]], "+3": [["Si", 0.56, -1.67, 1.72], ["Si", 0.55, 1.68, -1.72], ["C", 1.2, 0.02, 2.18], ["C", 1.2, -0.01, -2.18], ["C", 1.2, -2.18, 0.03], ["C", 1.2, 2.19, -0.04], ["Si", -2.31, 1.11, 1.09], ["Si", -2.32, -1.09, -1.1], ["Si", 2.34, -1.1, -1.1], ["Si", 2.34, 1.12, 1.08], ["C", -1.03, -2.1, -2.09], ["C", -1.01, 2.12, 2.09], ["C", -1.08, -2.23, 2.25], ["C", 3.36, 0.01, -0.01], ["C", -1.08, 2.26, -2.25], ["Si", 0.05, -1.09, -3.25]], "+2": [["Si", 0.6, -1.69, 1.68], ["Si", 0.6, 1.64, -1.75], ["C", 1.25, -0.01, 2.15], ["C", 1.25, 2.17, -0.07], ["C", 1.24, -2.22, -0.01], ["C", 1.24, -0.05, -2.22], ["Si", -2.21, 1.1, 1.08], ["Si", -2.19, -1.14, -1.15], ["Si", 2.38, 1.08, 1.05], ["Si", 2.37, -1.13, -1.12], ["C", -0.97, 2.15, 2.12], ["C", -0.98, -2.21, -2.19], ["C", -1.03, -2.27, 2.22], ["C", -1.03, 2.23, -2.29], ["Si", 0.11, 1.09, 3.22], ["C", 3.41, -0.03, -0.04]], "+1, not settled": [["C", 2.0, -0.23, 1.35], ["C", -0.21, 2.01, 1.35], ["Si", 1.42, -1.91, 0.7], ["Si", -1.88, 1.47, 0.69], ["Si", 0.92, 0.95, -2.19], ["Si", -1.34, -1.29, -1.97], ["C", -0.26, -2.38, 1.33], ["C", -2.41, -0.19, 1.31], ["Si", 0.89, 0.9, 2.47], ["C", 1.95, 1.94, -0.88], ["Si", -1.32, -1.27, 2.43], ["Si", 3.07, 0.87, 0.2], ["Si", 0.89, 3.07, 0.2], ["C", 2.01, -2.43, -0.93], ["C", -2.47, 2.05, -0.93], ["C", -0.22, -0.18, 3.49]], "0": [["C", -0.2, 2.0, 1.36], ["C", 2.01, -0.22, 1.36], ["Si", -1.88, 1.44, 0.7], ["Si", 1.44, -1.89, 0.7], ["Si", 0.93, 0.93, -2.16], ["Si", -1.33, -1.3, -1.94], ["C", -2.39, -0.23, 1.33], ["C", -0.24, -2.39, 1.33], ["Si", 0.9, 0.89, 2.48], ["C", 1.96, 1.93, -0.87], ["Si", -1.3, -1.29, 2.43], ["Si", 0.89, 3.05, 0.22], ["Si", 3.08, 0.86, 0.21], ["C", -2.45, 2.03, -0.93], ["C", 2.03, -2.46, -0.93], ["C", -0.21, -0.2, 3.5]]}}}, "notes": {"on all the methods": ["Charges from +5 to −1 were calculated, in a supercell of 72 atoms whose images lie 9.7 Å apart. There, at one mean-value k-point, away from Γ, VASP relaxed 99 defect structures with PBEsol, and then, with r²SCAN, the best at each charge that the defect held. A relaxation stops, often at its first step in the second functional, once it is predicted to gain under 4 meV more in the first or 8 meV in the second (16 after its first step), and that gain is counted. One that runs out of steps may have up to 50 meV left. The size correction (after Kumagai and Oba) uses a static permittivity of 9.9. Of the structures in PBEsol, 60 began from random distortions, at charges of +4, +3, +2, +1 and 0. Where PBEsol left other forms near the best there, the lowest few were relaxed in r²SCAN too. Last, nine in PBEsol began from the best structure of a nearby charge, which led to a lower state at a charge of −1. That stage, with its finds carried to nearby charges, lowered the first supercell's own state by 0.16 eV at −1. Since the first supercell's size can decide between close structures, one more of them, at a charge of +2, was relaxed in r²SCAN in a larger one too. No clearly lower state came of that. Its best at +5 was so far from stable in PBEsol that it was taken no further.", "Every value leaves out spin–orbit coupling, which in r²SCAN hardly changes the host's gap.", "The host was relaxed with its symmetry kept. On a coarser k-mesh that both codes took, VASP's gap with the supercell's PAW files differs from our DFT code's in HSE06 by +0.004 eV (+0.2%), and in DD-RSH-CAM by +0.025 eV (+1.0%).", "DD-RSH-CAM's share of exact exchange comes from the electronic permittivity in r²SCAN, and wasn't made self-consistent. Fitted to the screening in the random-phase approximation on r²SCAN's bands, its inverse range is 1.45 Å⁻¹.", "The search can still miss a lower structure. In 91 settled defects of a random sample, twelve further random starting structures at each charge that they held lowered the least energy at some Fermi level by over 0.1 eV in 11, in r²SCAN's first supercell. The median of those falls was 0.4 eV (17% of the gap), and the largest 1.9 eV. Counting unstable charges too, 27 of 424 states fell by over 0.1 eV. This record's values include no such further random structures.", "At a charge of −1, the search's last stage replaced its earlier state, for a gain of under 0.5 eV. That earlier state could still be the lower in a larger supercell or a hybrid.", "To scale any error here, 0.1 eV is 4.5% of this crystal's gap in HSE06. The tests and other runs of ours that the methods' notes cite mostly used earlier builds of the programs."], "on r²SCAN": ["Aligned by the mean electrostatic potential, HSE06's valence-band top lies 0.49 eV below r²SCAN's, and its conduction-band bottom 0.01 eV above r²SCAN's, whose gap is 1.72 eV with the supercell's settings. Unless it is said below, a deep level stays put while those edges move, so its depth changes by that edge's shift.", "With r²SCAN, VASP also relaxed the states that are stable or nearly so in a larger supercell, of 144 atoms whose images lie 12.7 Å apart, and corrected them likewise. That changed their energies by +0.27 eV at +4, +0.49 eV at +3, +0.51 eV at +2, +0.47 eV at +1 and +0.12 eV at 0. The results include those changes, while the structures are the first cell's. Any other charge takes the change of the nearest one that was repeated. Counting from the valence-band top, the first cell alone gave (+4/+3) at 0.14 eV; (+3/+2) at 1.07 eV; (+2/+1) at 1.81 eV; (+1/0) not settled. A still larger cell might move (+4/+3), (+1/0) and the formation energy by up to as much again, either way.", "At a charge of 0, with one unpaired electron and 60% of the atoms' spin on one Er and two Si, it has 5 C at 2.43 to 2.89 Å and 5 Si at 2.48 to 2.78 Å, where C had 4 Si at 1.89 Å and 1 C at 3.08 Å, and lies 0.9 Å off the site, and 2 Si atoms have moved 0.9 Å away from the defect's site. At a charge of +1, it has 5 C at 2.43 to 2.88 Å and 5 Si at 2.48 to 2.77 Å, where C had 4 Si at 1.89 Å and 1 C at 3.08 Å, and lies 0.9 Å off the site, and 2 Si atoms have moved 0.9 to 1.0 Å away from the defect's site. At a charge of +2, with one unpaired electron and 46% of the atoms' spin on one Er, it has 6 Si at 2.46 to 2.86 Å and 4 C at 2.49 to 2.54 Å, where C had 4 Si at 1.89 Å, and lies 1.0 Å off the site, and 2 Si atoms have moved 1.0 Å away from the defect's site. At a charge of +3, it has 6 Si at 2.46 to 2.81 Å and 4 C at 2.49 Å, where C had 4 Si at 1.89 Å, and lies 1.0 Å off the site, and 2 Si atoms have moved 1.0 Å away from the defect's site. At a charge of +4, with one unpaired electron and 64% of the atoms' spin on one Er and two Si, it has 6 Si at 2.46 to 2.82 Å and 4 C at 2.49 Å, where C had 4 Si at 1.89 Å, and lies 1.0 Å off the site, and 2 Si atoms have moved 1.0 Å away from the defect's site.", "The spin isn't settled, since in the first supercell, with two unpaired electrons the charge of +1 lies only about 0.08 eV higher than with none. The 4f electrons of Er are held in the core, so any band edge, level or trapping that they would bring is left out. No sure result came of the search for a distortion that traps an electron at a charge of +1, so a lower state at a charge of 0 may have been missed.", "The supercell's shape and volume were held, and the strain around this Er reaches its images, so the formation energies may be too high or too low.", "At a charge of −1, where it isn't stable, the last carriers may be the band's own, which only so small a cell holds near the defect. The size correction reaches 3.3 eV in the first supercell, so the energy at a charge of +4 and +3 is less sure. The level (+4/+3) lies inside r²SCAN's own valence band, and would leave the gap if it moved with that edge to HSE06's. The charge +1 is stable by only 0.06 eV, which is within this method's error, so it may not be stable at all.", "The formation energies count from the elements at 0 K, and not from a real growth, since a compound that limits that is held out so that predictions can be checked on it. So they don't tell how readily the defect forms, and may be below zero.", "Only the nearest neighbours are listed, so longer bonds may be left out."], "on HSE06": ["Our DFT code then relaxed the perfect cell and seven of the defect's structures in HSE06, on the same lattice. The perfect cell's atoms hardly moved. The valence-band top is the perfect cell's highest level, moved by HSE06's step from its k-point to the true top, and the gap of 2.2 eV is HSE06's by our DFT code.", "A carrier is widely spread in the hybrid. Such an electron's level is less sure.", "At each structure's end our DFT code searched for a lower electronic state, with the net spin free. The atoms were held in that search, so it can miss a state that is lower only once they have moved. For the states that count it found none more than 0.03 eV lower.", "With r²SCAN, VASP also relaxed the states that are stable or nearly so in a larger supercell, of 144 atoms whose images lie 12.7 Å apart, and corrected them likewise. That changed their energies by +0.27 eV at +4, +0.49 eV at +3, +0.51 eV at +2, +0.47 eV at +1 and +0.12 eV at 0. HSE06 wasn't run in that cell, and its energies at those charges are given the same changes. A still larger cell might move a level by up to as much again, either way. Any other charge takes the change of the nearest one that was repeated.", "As the Fermi level rises through the gap, the defect's charge goes from +4 to +3, then +2, then +1, then 0. (+4/+3) lies 0.27 eV above the valence-band top and 1.96 eV below the conduction-band bottom. (+3/+2) lies 1.08 eV above the valence-band top and 1.15 eV below the conduction-band bottom. (+2/+1) lies 1.64 eV above the valence-band top and 0.58 eV below the conduction-band bottom. (+1/0) lies 1.82 eV above the valence-band top and 0.41 eV below the conduction-band bottom. No negative state was found to be stable in the gap (though the crossing (0/−1) lies only 0.47 eV inside the conduction band).", "Counting from the valence-band top, the study from r²SCAN's energies, in the same gap, has (+4/+3) at 0.36 eV; (+3/+2) at 1.09 eV; (+2/+1) at 1.77 eV; (+1/0) at 1.89 eV.", "At a charge of 0, with one unpaired electron and 36% of the atoms' spin on two Si and one Er, it has 5 C at 2.44 to 2.89 Å and 5 Si at 2.48 to 2.79 Å, where C had 4 Si at 1.89 Å and 1 C at 3.08 Å, and lies 0.9 Å off the site, and 2 Si atoms have moved 0.9 to 1.0 Å away from the defect's site. At a charge of +1, it has 5 C at 2.44 to 2.88 Å and 5 Si at 2.48 to 2.78 Å, where C had 4 Si at 1.89 Å, and lies 0.9 Å off the site, and 2 Si atoms have moved 0.9 to 1.0 Å away from the defect's site. At a charge of +2, with one unpaired electron and 60% of the atoms' spin on one Er and two Si, it has 6 Si at 2.45 to 2.86 Å and 4 C at 2.49 to 2.55 Å, where C had 4 Si at 1.89 Å, and lies 1.0 Å off the site, and 2 Si atoms have moved 1.0 Å away from the defect's site. At a charge of +3, it has 6 Si at 2.46 to 2.81 Å and 4 C at 2.50 Å, where C had 4 Si at 1.89 Å, and lies 1.0 Å off the site, and 2 Si atoms have moved 1.0 Å away from the defect's site. At a charge of +4, with one unpaired electron and 39% of the atoms' spin on two Si and one Er, it has 6 Si at 2.46 to 2.83 Å and 4 C at 2.50 Å, where C had 4 Si at 1.89 Å, and lies 1.0 Å off the site, and 2 Si atoms have moved 1.0 Å away from the defect's site.", "The defect's own relaxation in HSE06 gained 0.02 eV at +4, 0.02 eV at +3, 0.02 eV at +2, 0.02 eV at +1, 0.01 eV at 0 and 0.01 eV at −1. At a charge of 0 a carrier has a wide orbital, which in so small a cell gains up to 0.18 eV too much by exchange with itself, so it may be bound that much less.", "The 4f electrons of Er are held in the core, so any band edge, level or trapping that they would bring is left out. That near the valence-band top, and at so high a charge, (+4/+3) may not lie in the gap at all, given the error of the correction for the cell's size. No sure result came of the search for a distortion that traps an electron at a charge of +1, so a lower state at a charge of 0 may have been missed.", "The charge +1 is stable by only 0.09 eV, which is within this method's error, so it may not be stable at all.", "Only the nearest neighbours are listed, so longer bonds may be left out."], "on DD-RSH-CAM": ["Our DFT code then relaxed the perfect cell and seven of the defect's structures in DD-RSH-CAM, on the same lattice. The perfect cell's atoms hardly moved. The valence-band top is the perfect cell's highest level, moved by DD-RSH-CAM's step from its k-point to the true top, and the gap of 2.4 eV is DD-RSH-CAM's by our DFT code. DD-RSH-CAM's share of exact exchange falls from 100% at short range to 15% at long range, which is the inverse of the crystal's electronic permittivity, and is half way between at 0.3 Å.", "At each structure's end our DFT code searched for a lower electronic state, with the net spin free. The atoms were held in that search, so it can miss a state that is lower only once they have moved. For the states that count it found none more than 0.03 eV lower.", "With r²SCAN, VASP also relaxed the states that are stable or nearly so in a larger supercell, of 144 atoms whose images lie 12.7 Å apart, and corrected them likewise. That changed their energies by +0.27 eV at +4, +0.49 eV at +3, +0.51 eV at +2, +0.47 eV at +1 and +0.12 eV at 0. DD-RSH-CAM wasn't run in that cell, and its energies at those charges are given the same changes. A still larger cell might move a level by up to as much again, either way. Any other charge takes the change of the nearest one that was repeated.", "Its levels in DD-RSH-CAM aren't settled, since at a charge of 0 a carrier has a wide orbital, which in so small a cell gains up to 0.3 eV too much by exchange with itself.", "Counting from the valence-band top, the study from r²SCAN's energies, in HSE06's gap of 2.2 eV, has (+4/+3) at 0.36 eV; (+3/+2) at 1.09 eV; (+2/+1) at 1.77 eV; (+1/0) at 1.89 eV. That puts (+4/+3) 1.87 eV, (+3/+2) 1.14 eV, (+2/+1) 0.45 eV and (+1/0) 0.34 eV below HSE06's conduction-band bottom.", "These further numbers aren't settled. By DD-RSH-CAM's own states, at +4, +3, +2, +1, 0 and −1, (+4/+3) lies 0.38 eV above the valence-band top, (+3/+2) lies 1.21 eV below the conduction-band bottom, (+2/+1) lies 0.67 eV below the conduction-band bottom and (+1/0) lies 0.48 eV below the conduction-band bottom. The energy of so spread an electron depends on the cell. At its one k-point, the perfect crystal's lowest empty level lies 0.74 eV above the conduction-band bottom, and the electron gains up to 0.31 eV by exchange with itself."]}, "run_times": ["HSE06 single point, with a search for lower states, in our DFT code (72 atoms): 15 s on one H200.", "HSE06 relaxation, with a search for lower states, in our DFT code, 7 runs (72 atoms): 9 to 39 s each on one H200.", "HSE06 band edges of the host in our DFT code (2 atoms): 7 s on 16 vCPUs (Intel Xeon).", "HSE06 relaxation, with a search for lower states, in our DFT code (72 atoms): 105 s on 8 vCPUs (AMD EPYC).", "DD-RSH-CAM single point, with a search for lower states, in our DFT code (72 atoms): 21 s on one H200.", "DD-RSH-CAM relaxation, with a search for lower states, in our DFT code, 7 runs (72 atoms): 10 to 50 s each on one H200.", "DD-RSH-CAM band edges of the host in our DFT code (2 atoms): 14 s on 16 vCPUs (Intel Xeon).", "DD-RSH-CAM relaxation, with a search for lower states, in our DFT code (72 atoms): 158 s on 8 vCPUs (AMD EPYC).", "HSE06 single point of a reference in our DFT code, 2 runs (2 to 4 atoms): 21 to 24 s each on 8 vCPUs (AMD EPYC).", "r²SCAN single point, with a search for lower states, in our DFT code, 6 runs (72 atoms): 25 to 107 s each on 8 vCPUs (AMD EPYC).", "r²SCAN single point of a reference in our DFT code, 2 runs (2 to 4 atoms): 4 to 5 s each on 8 vCPUs (AMD EPYC).", "G₀W₀ of the host in our DFT code (2 atoms): 9 s on 16 vCPUs (Intel Xeon).", "G₀W₀ of a doped supercell in our DFT code, 2 runs (72 atoms): 40 to 47 s each on 16 vCPUs (Intel Xeon)."]}